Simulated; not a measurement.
{"formula": "Y2SnF8", "space_group": "C2/m", "property": "electric field gradients and quadrupole couplings", "method": {"name": "r²SCAN", "program": "dft", "known_error": "In our tests on 74 crystals, 83 quadrupole couplings of various elements lay typically 10% from the measured ones, and within 25% four times in five, though small ones can be far off."}, "notes": ["The gradients are for atoms at rest. Vzz is the tensor's principal value of largest size. A site's number counts its element's sites in the structure's order.", "Spin–orbit coupling is left out, which can move the gradients at and beside Sn. In our tests it moved some heavy elements' by next to nothing, and Bi's in Bi₂Se₃ by over half.", "The remaining notes are on the crystal's structure and ground state.", "The gap of a halide in r²SCAN is typically 25 to 35% too narrow, by our tests."], "caution": "Some of these results are doubtful; see the notes after them.", "structure": {"cell": {"a": 6.895, "b": 10.223, "c": 4.235, "beta": 102.14}, "sites": [["Y", "4g", 0, 0.3207, 0], ["Sn", "2c", 0, 0, 0.5], ["F", "4h", 0, 0.246, 0.5], ["F", "4i", 0.3792, 0, 0.7074], ["F", "8j", 0.191, 0.1364, 0.0766]], "relaxed_in": "r²SCAN", "starting_structure": "a calculated one from the Alexandria database"}, "values": {"sites": {"Y": {"Vzz_1e21_V_per_m2": 5.5, "asymmetry": 0.08}, "Sn": {"Vzz_1e21_V_per_m2": 4.72, "asymmetry": 0.42}, "F1": {"Vzz_1e21_V_per_m2": -3.69, "asymmetry": 0.37, "Vzz_axis": "at 89° to its shortest bond (to Y)"}, "F2": {"Vzz_1e21_V_per_m2": -5.19, "asymmetry": 0.12, "Vzz_axis": "at 74° to its shortest bond (to Y)"}, "F3": {"Vzz_1e21_V_per_m2": -1.75, "asymmetry": 0.83, "Vzz_axis": "at 83° to its shortest bond (to Y)"}}}, "ground_state": {"method": "r²SCAN", "program": "dft", "energy_above_hull_meV_per_atom": 66, "magnetic_order": "none"}, "notes_on_the_results": {"notes": ["By Löwdin's projections, F1's p orbital along the axis of Vzz holds 1.92 electrons, and the two across it 1.85 each on average; F2's p orbital along the axis of Vzz holds 1.92 electrons, and the two across it 1.85 each on average; F3's p orbital along the axis of Vzz holds 1.89 electrons, and the two across it 1.87 each on average. These counts move charge from anions to cations, so they compare only between sites with like neighbours, and to about 0.03 electron. In our tests an imbalance of under 0.2 electron followed the gradient poorly.", "Where the asymmetry is near 1, Vzz's sign and axis say little."]}, "run_times": {"this_property": ["r²SCAN single point with electric field gradients (11 atoms, 288 k-points): 12 s on 4 vCPUs (AMD EPYC).", "r²SCAN single point (11 atoms, 288 k-points): 24 s on 4 vCPUs (Intel Xeon).", "Together these used 2.4 vCPU-minutes."]}}